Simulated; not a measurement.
{"material": "monolayer GeSe on Al(111)", "family": "contacts to monolayer semiconductors", "design": {"channel": "GeSe", "contact": "Al", "face": null}, "system": "monolayer GeSe on Al(111)", "channel": "GeSe", "contact": "Al", "contact_structure": "fcc", "contact_face": "(111)", "method": "One unstrained sheet on a slab of the contact, relaxed in r²SCAN+rVV10 by our DFT code, with 0.1 eV of Gaussian smearing, from a structure that the learned potential PET-MAD had chosen and relaxed. The free sheet's HSE06 band edges, with spin–orbit shifts from r²SCAN in VASP, are placed by the electrostatic potential at the sheet's innermost atoms. The values are the cells' weighted mean.", "check_against_measurements": {"summary": "Against published spectra of 18 monolayers on clean conductors (such as those of Bruix et al.), hole barriers were 0.20 eV off (root mean square, and 0.64 at worst), and the change from one channel to another 0.13 eV off, while three monolayer transistors' electron barriers (Xing et al. and Liu et al.) were 0.16 to 0.63 eV under the calculated ones. The change from one contact to another is much less sure: in those spectra it was 0.23 eV off, no better than predicting no change (0.20), and in devices, mostly of thicker flakes that were calculated as one sheet, it was 0.34 eV off against 0.42, a gain that rests on one laboratory's series, with only 5 of 14 large calculated changes measured at half their size or more. One more measured contact gave no result, as its relaxation didn't settle. A later comparison, with one spectrum each of MoSSe, WSSe, PtTe₂, phosphorene, arsenene and PbI₂ (such as that of Sakano et al.), was worse: their hole barriers were 0.38 eV off (0.73 for phosphorene), and a change of channel 0.41 eV, against 0.73 for predicting none. Beyond those, only the dichalcogenides of Mo and W, PtSe₂, InSe and GaSe were compared. The other properties, the metallic compounds and most of the other contacts weren't.", "properties": {"electron barrier": {"bar": "missed, with an error of 0.23 eV in a change of contact in spectra, against 0.20 for predicting no change, though it met the bar in devices and, over all the spectra, for a change of channel", "least_change_taken_as_resolved": "0.45 eV"}, "hole barrier": {"bar": "missed, with an error of 0.23 eV in a change of contact in spectra, against 0.20 for predicting no change, though it met the bar in devices and, over all the spectra, for a change of channel", "least_change_taken_as_resolved": "0.45 eV"}}, "failed": {"a barrier's change between two contacts, against spectra": "an error in a change of 0.23 eV, against a bar of 0.40 and 0.20 for predicting no change, though it beat that against devices"}}, "limits": "This is an ideal, clean and static contact to an undoped sheet, unlike a metal that is evaporated straight onto one. The free sheet's edges are moved rigidly, which leaves out the contact's screening of the gap and the mixing of their states. Barriers read from transistors can be far lower. Only pure Fe, Co and Ni have spin, and no charge density wave is looked for, though a contact's free top layer can relax into one. The sheet can shift one thin slab's work function by up to about 0.3 eV.", "caution": "Some of these results are doubtful; see the notes after them.", "definitions": "The electron barrier is the sheet's conduction edge less the Fermi level, and the hole barrier the Fermi level less its valence edge. The spacing is between the two facing planes of atoms. The work of separation parts the two without letting either relax.", "free_sheet": {"structure": "puckered", "lattice_A": [3.768, 4.628], "ionisation_energy_eV": 5.114, "electron_affinity_eV": 3.244}, "values": {"electron_barrier_eV": 0.806, "hole_barrier_eV": 1.064, "work_function_of_slab_underside_eV": 4.11, "vacuum_level_change_on_adding_sheet_eV": 0.177, "rigid_work_of_separation_J_per_m2": 0.641, "spacing_between_outer_planes_A": 2.928}, "cells": [{"contact_thickness": "4 planes", "contact_strains": [0.0361, -0.0227], "area_A2": 69.76, "weight": 0.5, "values": {"electron_barrier_eV": 0.804, "hole_barrier_eV": 1.066, "work_function_of_slab_underside_eV": 4.063, "vacuum_level_change_on_adding_sheet_eV": 0.226, "rigid_work_of_separation_J_per_m2": 0.662, "spacing_between_outer_planes_A": 2.917}, "largest_force_eV_per_A": 0.028, "structure_from_learned_potential": {"cell_A": [[-7.537, 0.0, 0.0], [-3.768, -9.256, 0.0], [0.0, 0.0, 26.473]], "symbols": ["Ge", "Ge", "Se", "Se", "Ge", "Ge", "Se", "Se", "Ge", "Ge", "Se", "Se", "Ge", "Ge", "Se", "Se", "Al", "Al", "Al", "Al", "Al", "Al", "Al", "Al", "Al", "Al", "Al", "Al", "Al", "Al", "Al", "Al", "Al", "Al", "Al", "Al", "Al", "Al", "Al", "Al", "Al", "Al", "Al", "Al", "Al", "Al", "Al", "Al", "Al", "Al", "Al", "Al", "Al", "Al", "Al", "Al"], "positions_A": [[-13.706, -6.234, 16.491], [-11.838, -3.87, 19.473], [-13.722, -5.532, 19.13], [-11.804, -3.265, 16.972], [-10.005, -6.16, 16.644], [-8.036, -3.866, 19.379], [-9.927, -5.541, 19.193], [-8.047, -3.169, 16.793], [-9.977, -1.527, 16.718], [-8.071, 0.814, 19.46], [-9.96, -0.882, 19.191], [-8.068, 1.305, 16.947], [-6.119, -1.468, 16.688], [-4.324, 0.812, 19.38], [-6.186, -0.896, 19.249], [-4.364, 1.344, 16.802], [-7.913, -2.8, 14.015], [-5.299, -1.808, 13.895], [-2.631, -0.904, 14.02], [0.01, 0.024, 13.919], [-8.288, -5.546, 13.842], [-5.653, -4.637, 13.949], [-3.037, -3.663, 13.851], [-8.649, -8.308, 14.015], [-6.006, -7.413, 13.836], [-3.373, -6.437, 13.894], [-1.005, -1.234, 11.601], [-5.904, -0.308, 11.601], [-7.034, -8.639, 11.601], [-4.396, -7.713, 11.601], [-8.918, -4.011, 11.601], [-6.28, -3.085, 11.601], [-3.643, -2.16, 11.601], [-9.295, -6.788, 11.601], [-6.657, -5.862, 11.601], [-4.02, -4.936, 11.601], [-5.401, -8.947, 9.313], [-10.3, -8.022, 9.313], [-7.662, -7.096, 9.313], [-5.024, -6.17, 9.313], [-2.01, -2.468, 9.313], [-6.909, -1.543, 9.313], [-4.271, -0.617, 9.313], [-2.387, -5.245, 9.313], [-7.285, -4.319, 9.313], [-4.648, -3.394, 9.313], [-6.029, -7.405, 7.0], [-3.392, -6.479, 7.0], [-8.29, -5.553, 7.0], [-5.652, -4.628, 7.0], [-2.638, -0.926, 7.0], [-3.768, -9.256, 7.0], [-8.667, -8.33, 7.0], [-3.015, -3.702, 7.0], [-7.913, -2.777, 7.0], [-5.276, -1.851, 7.0]]}, "structure_after_dft": {"cell_A": [[-7.537, 0.0, 0.0], [-3.768, -9.256, 0.0], [0.0, 0.0, 26.473]], "symbols": ["Ge", "Ge", "Se", "Se", "Ge", "Ge", "Se", "Se", "Ge", "Ge", "Se", "Se", "Ge", "Ge", "Se", "Se", "Al", "Al", "Al", "Al", "Al", "Al", "Al", "Al", "Al", "Al", "Al", "Al", "Al", "Al", "Al", "Al", "Al", "Al", "Al", "Al", "Al", "Al", "Al", "Al", "Al", "Al", "Al", "Al", "Al", "Al", "Al", "Al", "Al", "Al", "Al", "Al", "Al", "Al", "Al", "Al"], "positions_A": [[-13.876, -6.315, 16.562], [-11.985, -3.892, 19.458], [-13.879, -5.558, 19.145], [-11.951, -3.302, 16.965], [-10.172, -6.286, 16.712], [-8.189, -3.876, 19.381], [-10.08, -5.573, 19.214], [-8.192, -3.233, 16.825], [-10.109, -1.561, 16.731], [-8.223, 0.725, 19.535], [-10.113, -0.964, 19.26], [-8.238, 1.221, 17.03], [-6.268, -1.523, 16.694], [-4.467, 0.731, 19.449], [-6.326, -0.968, 19.302], [-4.504, 1.258, 16.881], [-7.896, -2.758, 13.916], [-5.293, -1.8, 13.88], [-2.624, -0.907, 13.97], [0.006, 0.05, 13.875], [-8.255, -5.523, 13.818], [-5.623, -4.597, 13.872], [-3.005, -3.651, 13.817], [-8.64, -8.289, 13.948], [-5.992, -7.376, 13.837], [-3.348, -6.411, 13.897], [-1.005, -1.234, 11.557], [-5.904, -0.308, 11.557], [-7.034, -8.639, 11.557], [-4.396, -7.713, 11.557], [-8.918, -4.011, 11.557], [-6.28, -3.085, 11.557], [-3.643, -2.16, 11.557], [-9.295, -6.788, 11.557], [-6.657, -5.862, 11.557], [-4.02, -4.936, 11.557], [-5.401, -8.947, 9.324], [-10.3, -8.022, 9.324], [-7.662, -7.096, 9.324], [-5.024, -6.17, 9.324], [-2.01, -2.468, 9.324], [-6.909, -1.543, 9.324], [-4.271, -0.617, 9.324], [-2.387, -5.245, 9.324], [-7.285, -4.319, 9.324], [-4.648, -3.394, 9.324], [-6.029, -7.405, 7.011], [-3.392, -6.479, 7.011], [-8.29, -5.553, 7.011], [-5.652, -4.628, 7.011], [-2.638, -0.926, 7.011], [-3.768, -9.256, 7.011], [-8.667, -8.33, 7.011], [-3.015, -3.702, 7.011], [-7.913, -2.777, 7.011], [-5.276, -1.851, 7.011]]}}, {"contact_thickness": "5 planes", "contact_strains": [0.0361, -0.0227], "area_A2": 69.76, "weight": 0.5, "values": {"electron_barrier_eV": 0.808, "hole_barrier_eV": 1.063, "work_function_of_slab_underside_eV": 4.156, "vacuum_level_change_on_adding_sheet_eV": 0.127, "rigid_work_of_separation_J_per_m2": 0.62, "spacing_between_outer_planes_A": 2.939}, "largest_force_eV_per_A": 0.038, "structure_from_learned_potential": {"cell_A": [[-7.537, 0.0, 0.0], [-3.768, -9.256, 0.0], [0.0, 0.0, 28.784]], "symbols": ["Ge", "Ge", "Se", "Se", "Ge", "Ge", "Se", "Se", "Ge", "Ge", "Se", "Se", "Ge", "Ge", "Se", "Se", "Al", "Al", "Al", "Al", "Al", "Al", "Al", "Al", "Al", "Al", "Al", "Al", "Al", "Al", "Al", "Al", "Al", "Al", "Al", "Al", "Al", "Al", "Al", "Al", "Al", "Al", "Al", "Al", "Al", "Al", "Al", "Al", "Al", "Al", "Al", "Al", "Al", "Al", "Al", "Al", "Al", "Al", "Al", "Al", "Al", "Al", "Al", "Al", "Al", "Al"], "positions_A": [[-13.708, -6.236, 18.809], [-11.841, -3.872, 21.784], [-13.725, -5.535, 21.443], [-11.808, -3.268, 19.285], [-10.007, -6.165, 18.957], [-8.039, -3.868, 21.691], [-9.93, -5.544, 21.505], [-8.05, -3.173, 19.106], [-9.979, -1.53, 19.03], [-8.074, 0.81, 21.773], [-9.963, -0.886, 21.504], [-8.07, 1.303, 19.261], [-6.122, -1.472, 19.002], [-4.326, 0.808, 21.692], [-6.188, -0.899, 21.561], [-4.365, 1.341, 19.116], [-7.916, -2.803, 16.323], [-5.303, -1.811, 16.204], [-2.634, -0.908, 16.329], [0.007, 0.02, 16.226], [-8.29, -5.549, 16.15], [-5.656, -4.64, 16.258], [-3.039, -3.666, 16.158], [-8.651, -8.312, 16.323], [-6.008, -7.415, 16.145], [-3.376, -6.441, 16.203], [-1.005, -1.234, 13.911], [-5.904, -0.308, 13.911], [-7.034, -8.639, 13.911], [-4.396, -7.713, 13.911], [-8.918, -4.011, 13.911], [-6.28, -3.085, 13.911], [-3.643, -2.16, 13.911], [-9.295, -6.788, 13.911], [-6.657, -5.862, 13.911], [-4.02, -4.936, 13.911], [-5.401, -8.947, 11.614], [-10.3, -8.022, 11.614], [-7.662, -7.096, 11.614], [-5.024, -6.17, 11.614], [-2.01, -2.468, 11.614], [-6.909, -1.543, 11.614], [-4.271, -0.617, 11.614], [-2.387, -5.245, 11.614], [-7.285, -4.319, 11.614], [-4.648, -3.394, 11.614], [-6.029, -7.405, 9.318], [-3.392, -6.479, 9.318], [-8.29, -5.553, 9.318], [-5.652, -4.628, 9.318], [-2.638, -0.926, 9.318], [-3.768, -9.256, 9.318], [-8.667, -8.33, 9.318], [-3.015, -3.702, 9.318], [-7.913, -2.777, 9.318], [-5.276, -1.851, 9.318], [-6.657, -5.862, 7.0], [-4.02, -4.936, 7.0], [-8.918, -4.011, 7.0], [-6.28, -3.085, 7.0], [-7.034, -8.639, 7.0], [-4.396, -7.713, 7.0], [-9.295, -6.788, 7.0], [-3.643, -2.16, 7.0], [-1.005, -1.234, 7.0], [-5.904, -0.308, 7.0]]}, "structure_after_dft": {"cell_A": [[-7.537, 0.0, 0.0], [-3.768, -9.256, 0.0], [0.0, 0.0, 28.784]], "symbols": ["Ge", "Ge", "Se", "Se", "Ge", "Ge", "Se", "Se", "Ge", "Ge", "Se", "Se", "Ge", "Ge", "Se", "Se", "Al", "Al", "Al", "Al", "Al", "Al", "Al", "Al", "Al", "Al", "Al", "Al", "Al", "Al", "Al", "Al", "Al", "Al", "Al", "Al", "Al", "Al", "Al", "Al", "Al", "Al", "Al", "Al", "Al", "Al", "Al", "Al", "Al", "Al", "Al", "Al", "Al", "Al", "Al", "Al", "Al", "Al", "Al", "Al", "Al", "Al", "Al", "Al", "Al", "Al"], "positions_A": [[-13.911, -6.394, 18.91], [-12.032, -3.971, 21.757], [-13.927, -5.646, 21.478], [-11.998, -3.397, 19.262], [-10.228, -6.38, 19.023], [-8.242, -3.958, 21.69], [-10.13, -5.656, 21.517], [-8.24, -3.323, 19.144], [-10.15, -1.634, 19.042], [-8.268, 0.629, 21.845], [-10.167, -1.054, 21.579], [-8.284, 1.115, 19.343], [-6.311, -1.606, 19.021], [-4.513, 0.647, 21.76], [-6.368, -1.063, 21.617], [-4.549, 1.177, 19.186], [-7.903, -2.766, 16.196], [-5.304, -1.8, 16.172], [-2.632, -0.913, 16.247], [-0.01, 0.046, 16.181], [-8.25, -5.53, 16.126], [-5.634, -4.594, 16.158], [-3.011, -3.662, 16.113], [-8.649, -8.301, 16.25], [-6.001, -7.383, 16.138], [-3.352, -6.421, 16.194], [-1.005, -1.234, 13.88], [-5.904, -0.308, 13.88], [-7.034, -8.639, 13.88], [-4.396, -7.713, 13.88], [-8.918, -4.011, 13.88], [-6.28, -3.085, 13.88], [-3.643, -2.16, 13.88], [-9.295, -6.788, 13.88], [-6.657, -5.862, 13.88], [-4.02, -4.936, 13.88], [-5.401, -8.947, 11.6], [-10.3, -8.022, 11.6], [-7.662, -7.096, 11.6], [-5.024, -6.17, 11.6], [-2.01, -2.468, 11.6], [-6.909, -1.543, 11.6], [-4.271, -0.617, 11.6], [-2.387, -5.245, 11.6], [-7.285, -4.319, 11.6], [-4.648, -3.394, 11.6], [-6.029, -7.405, 9.325], [-3.392, -6.479, 9.325], [-8.29, -5.553, 9.325], [-5.652, -4.628, 9.325], [-2.638, -0.926, 9.325], [-3.768, -9.256, 9.325], [-8.667, -8.33, 9.325], [-3.015, -3.702, 9.325], [-7.913, -2.777, 9.325], [-5.276, -1.851, 9.325], [-6.657, -5.862, 7.029], [-4.02, -4.936, 7.029], [-8.918, -4.011, 7.029], [-6.28, -3.085, 7.029], [-7.034, -8.639, 7.029], [-4.396, -7.713, 7.029], [-9.295, -6.788, 7.029], [-3.643, -2.16, 7.029], [-1.005, -1.234, 7.029], [-5.904, -0.308, 7.029]]}}], "notes_on_the_results": {"known_limit": "For monolayer GeSe on Al(111), the barriers depend on where in the sheet its HSE06 edges are lined up. If r²SCAN+rVV10's potential is read at the face that is away from the contact, in place of the innermost atoms, the electron barrier is about 0.12 eV higher, and the hole barrier as much lower, which is 7% of the sheet's gap. Which reading is the better is untested here, so that is an uncertainty, and not a correction. Both come from the same runs of our DFT code, and differ because the contact doesn't shift the potential evenly through the sheet."}, "run_times": ["starting structure from the learned potential PET-MAD, 2 runs (56 to 66 atoms): 70 to 75 s each on 16 vCPUs (AMD EPYC).", "r²SCAN+rVV10 relaxation in our DFT code, 2 runs (56 to 66 atoms): 109 to 192 s each on 16 vCPUs (AMD EPYC).", "r²SCAN+rVV10 single point in our DFT code, 2 runs (56 to 66 atoms): 68 to 104 s each on 16 vCPUs (AMD EPYC).", "r²SCAN+rVV10 single points on the whole and its two parts in our DFT code, 2 runs (56 to 66 atoms): 56 to 68 s each on 16 vCPUs (AMD EPYC)."]}